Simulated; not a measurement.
{"step": "Mo(CH2CHCH2)Cp(CO)2* + O* → Mo(CH2CHCH2)Cp(CO)* + CO2*", "abbreviations": {"Cp": "cyclopentadienyl, C5H5"}, "face": "Mo(321)", "about": "Part of a network of reactions for the thermal atomic layer deposition of Mo on itself. The slab was cut from the crystal at rev-vdW-DF2's lattice (a = 3.149 Å), and is 8.2 Å thick, with its lowest 45% of atoms held. It has narrow (110) terraces, between close-packed steps. In rev-vdW-DF2's tests of this slab with Cl, CO and an adatom, a finer k-mesh than the energies' moved an energy of adsorption by up to 0.02 eV (0.9%), a wider cell (where the site was the same) by 0.010 eV (0.5%), and more held layers by 0.007 eV (0.4%), where the percentages are of those energies' mean size.", "method": "Plane-wave PAW DFT in our DFT code. rev-vdW-DF2 made the structures and vibrations, from starts that learned potentials proposed, and r²SCAN+rVV10, optB88-vdW and RPBE are single points on those structures. optB88-vdW is close kin to rev-vdW-DF2, so their agreement shows little, and RPBE has no dispersion, so it binds large fragments too weakly. A star marks what is adsorbed. Each fragment is alone in its cell on a clean face, where a film that grows is crowded and rough. Energies are electronic, with no zero-point energy unless they say so. The slab is Mo99, with its lowest 45 atoms held, in a cell of 1.67 nm² by 25 Å, with a dipole correction. Its k-mesh is 2×2 shifted for structures and 2×2 shifted for energies, which are extrapolated from a Gaussian smearing of 0.2 eV. Each energy had a search for lower electronic states. rev-vdW-DF2's also tested for a magnet, and the other methods have spin only where it found one. Wavenumbers are with the slab held still, so by the reduced mass the stretch of a bond to one of its atoms is too low, by up to about half where that atom is much the lighter. Reactants and products are each at their lowest found, and apart, from runs that aren't among those timed here. For a metal complex that any cycle doses, a whole silane, H2, O2, O3 and N2O, that is only among the forms in which it lands from the gas. Atoms count as bonded within 1.22 times the sum of their covalent radii plus 0.1 Å, and hollows of different stacking aren't told apart.", "search": "The learned potential PET-MAD began 36 scans and 80 guesses with the bonds half made, and refined the lowest, which it also tried at 24 other places. Another learned potential climbed from 32 copies of the lowest tops. A second search began from a low pose of Mo(CH2CHCH2)Cp(CO)2* that DFT had relaxed. DFT tried 4 of the lowest paths, and a lower one may exist. Moves between sites and conformers are taken to be faster than the step. One calculator jumped between all these structures, which is the likely cause of any warning on its trajectory's energy.", "known_errors": ["Against 15 barriers of small molecules on Ru, Rh, Ir and NiAl, derived from measurements (three are those of functionals that match molecular beams, one of them RPBE), the mean absolute error was 0.41 eV (46% of the mean size) in rev-vdW-DF2, 0.50 (55%) in r²SCAN+rVV10, 0.35 (39%) in optB88-vdW and 0.16 (18%) in RPBE. On average rev-vdW-DF2 put the 7 from the gas 0.56 eV (77%) too low, the 5 splittings on the surface 0.29 eV (31%) too low and the 3 recombinations 0.28 eV (22%) too high. In rev-vdW-DF2, 29 differences between them of over 0.2 eV (0.87 on average) were 58% off, and 86% had the right sign. So rev-vdW-DF2 missed our pass mark (0.2 eV and 25%, with differences under 50% off and 85% right in sign). RPBE met it. Trends between faces are barely tested. No measured case had a halogen, a precursor or a large ligand, or was on Mo or a silicide.", "In all 26 whole reactions that were checked against tabulated enthalpies (of metal halides, carbonyls and RuO₄), all four methods put the way from the gaseous precursor to the film too far uphill, by a mean 1.6 to 1.9 eV a molecule (47% to 57% of the mean size). Their spread doesn't show this error, and how it's shared among the steps is unknown.", "A random 162 steps were searched again on PET-MAD alone, about three times as hard and from another seed. In rev-vdW-DF2 its top was over 0.1 eV lower (about 14% of a typical barrier) in 24, and that much higher in 11. Only 10 of the lower ones were converged saddles that lead to the products, and those were at most 0.5 eV lower.", "As a test of the program alone, VASP made r²SCAN+rVV10 single points on the same structures for 1099 steps of smaller fragments without spin. Its barriers differed from our DFT code's by a mean 0.004 eV (0.6% of their mean size), and by at most 0.03."], "outcome": "The top is a saddle that was converged on DFT's forces, with a negative curvature along its mode. DFT relaxations from its two sides gave the structures before and after it. Those could stop at 0.05 eV/Å, so either may be a shelf and no true minimum.", "top_above_the_reactants_eV": {"rev-vdW-DF2": 2.32, "r²SCAN+rVV10": 2.44, "optB88-vdW": 2.31, "RPBE": 2.29, "range": "0.15 eV, 6% of their mean size (0.13 eV without RPBE)"}, "reaction_energy_eV": {"rev-vdW-DF2": 0.51, "r²SCAN+rVV10": 0.38, "optB88-vdW": 0.45, "RPBE": 0.21, "range": "0.30 eV, 77% of their mean size (0.13 eV without RPBE)", "signs": "agree"}, "rates": {"about": "By transition-state theory, at kT/h over the highest in free energy of the top and the two sides, with no tunnelling, diffusion or count of equivalent paths. Where two fragments meet, a constant is per site, and is to be multiplied by both coverages. The adsorbate's atoms vibrate harmonically on a rigid slab, with imaginary modes and those under 50 cm⁻¹ raised to that, which understates the entropy of what is loosely bound.", "°C": [200, 300, 400], "forward": {"rev-vdW-DF2_zero_point_change_to_the_top_eV": 0.0, "rev-vdW-DF2_prefactor_over_the_top_at_300_°C_per_s": "1.1e+13", "log10_rate_constant_per_s": {"rev-vdW-DF2": [-11.7, -7.3, -4.3], "r²SCAN+rVV10": [-12.9, -8.4, -5.2], "optB88-vdW": [-11.6, -7.3, -4.2], "RPBE": [-11.3, -7.0, -4.0], "range": [1.6, 1.4, 1.2], "range_without_RPBE": [1.3, 1.1, 1.0]}}, "backward": {"rev-vdW-DF2_zero_point_change_to_the_top_eV": 0.01, "rev-vdW-DF2_prefactor_over_the_top_at_300_°C_per_s": "2.8e+12", "log10_rate_constant_per_s": {"rev-vdW-DF2": [-6.8, -3.5, -1.2], "r²SCAN+rVV10": [-9.5, -5.7, -3.1], "optB88-vdW": [-7.4, -4.0, -1.6], "RPBE": [-9.7, -5.9, -3.2], "range": [2.9, 2.4, 2.0], "range_without_RPBE": [2.7, 2.2, 1.9]}}}, "in_rev-vdW-DF2": {"apart": {"Mo(CH2CHCH2)Cp(CO)2*": "Mo to 6 Mo; C to 3 Mo (×3); H to 1 Mo (×3); C to 1 Mo (×6); C to 2 Mo; O to 1 Mo (×2)", "O*": "O to 3 Mo", "Mo(CH2CHCH2)Cp(CO)*": "Mo to 6 Mo; C to 1 Mo (×5); C to 2 Mo (×2); C to 3 Mo; C to 4 Mo; O to 3 Mo", "CO2*": "O to 2 Mo (×2); C to 2 Mo"}, "along_the_path": {"before": {"eV_against_the_top_on_the_structures_mesh": -2.14, "parting_Mo1–C20_Å": 2.21, "forming_C20–O24_Å": 3.38, "bonded": "Mo to 6 Mo; C to 3 Mo (×3); H to 1 Mo (×3); C to 1 Mo (×5); C to 2 Mo (×2); O to 1 Mo; O to 2 Mo; O to 3 Mo"}, "top": {"eV_against_the_top_on_the_structures_mesh": 0.0, "parting_Mo1–C20_Å": 3.62, "forming_C20–O24_Å": 1.58, "bonded": "Mo to 6 Mo; C to 3 Mo (×2); H to 1 Mo (×3); C to 1 Mo (×6); C to 2 Mo; C to 4 Mo; O to 1 Mo (×2); O to 3 Mo"}, "after": {"eV_against_the_top_on_the_structures_mesh": -0.01, "parting_Mo1–C20_Å": 3.65, "forming_C20–O24_Å": 1.46, "bonded": "Mo to 6 Mo; C to 3 Mo; H to 1 Mo (×3); C to 1 Mo (×6); C to 2 Mo (×2); C to 4 Mo; O to 1 Mo (×2); O to 3 Mo"}}, "at_the_top": {"bonds_to_the_slab_Å": {"Mo1–Mo(s)": [2.48, 2.69, 2.84, 2.98, 3.06, 3.07], "C2–Mo(s)": [2.22, 2.27, 2.4], "H3–Mo(s)": [2.05], "H4–Mo(s)": [1.95], "C5–Mo(s)": [2.54], "C7–Mo(s)": [2.44], "H9–Mo(s)": [2.04], "C10–Mo(s)": [2.45], "C12–Mo(s)": [2.38], "C14–Mo(s)": [2.3], "C16–Mo(s)": [2.26], "C18–Mo(s)": [2.36, 2.68], "C20–Mo(s)": [2.18, 2.3, 2.37, 2.58], "O21–Mo(s)": [2.12], "C22–Mo(s)": [2.17, 2.37, 2.7], "O23–Mo(s)": [2.17], "O24–Mo(s)": [2.07, 2.19, 2.26]}, "own_bonds_Å": {"C2–H3": 1.15, "C2–H4": 1.19, "Mo1–C5": 2.38, "C2–C5": 1.48, "Mo1–C7": 2.2, "C5–C7": 1.46, "C7–H9": 1.17, "C10–C12": 1.42, "C12–C14": 1.43, "C14–C16": 1.45, "C10–C18": 1.43, "C16–C18": 1.45, "C20–O21": 1.29, "Mo1–C22": 2.08, "C22–O23": 1.27, "C20–O24": 1.58}, "bader_charge_e": -3.64, "bader_charges_e": {"Mo1": 0.64, "C2": -0.52, "C5": -0.17, "C7": -0.37, "C10": -0.15, "C12": -0.12, "C14": -0.15, "C16": -0.2, "C18": -0.2, "C20": 0.48, "O21": -1.11, "C22": 0.1, "O23": -1.13, "O24": -1.02}, "work_function_eV": {"clean": 4.46, "with_it": 4.02}, "d_band_centre_of_the_bonded_atoms_when_clean_eV": -0.19, "largest_move_of_a_slab_atom_Å": 0.5, "wavenumbers_cm-1": "324i 71 84 111 115 136 147 179 186 201 246 255 257 290 296 310 314 319 333 345 376 383 393 400 414 481 507 557 565 568 611 643 688 761 770 774 782 796 859 865 872 932 957 977 1021 1035 1047 1064 1071 1084 1143 1171 1219 1237 1289 1291 1294 1333 1349 1377 1378 1382 1871 2118 2438 2973 2995 3027 3094 3107 3118 3135", "structure_Å": "Mo1 0.00 0.00 0.85; C2 -3.19 -1.07 0.60; H3 -4.22 -1.08 1.11; H4 -3.00 -2.24 0.48; C5 -2.17 -0.64 1.58; H6 -2.52 0.03 2.38; C7 -1.11 -1.59 1.90; H8 -0.74 -1.54 2.93; H9 -1.44 -2.69 1.70; C10 3.93 -2.21 2.21; H11 5.01 -2.39 2.14; C12 2.94 -3.22 2.31; H13 3.12 -4.29 2.27; C14 1.68 -2.60 2.55; H15 0.77 -3.13 2.83; C16 1.88 -1.16 2.55; H17 1.20 -0.40 2.96; C18 3.30 -0.93 2.34; H19 3.80 0.03 2.51; C20 3.19 1.67 0.42; O21 2.81 2.59 1.23; C22 -0.81 1.88 1.23; O23 -1.52 2.61 2.00; O24 4.75 1.47 0.59; Mo(s) 2.20 0.57 -1.19; Mo(s) -0.23 -0.86 -1.47; Mo(s) 0.04 2.17 -0.74; Mo(s) -2.34 0.64 -0.61; Mo(s) -0.18 -2.97 0.13; Mo(s) 2.27 -1.89 0.45; Mo(s) -2.67 -2.22 -1.44; Mo(s) -4.85 -0.48 -0.75; Mo(s) 4.52 -0.50 0.00; Mo(s) 4.51 1.96 -1.53; Mo(s) 2.40 3.56 -0.62; Mo(s) -1.93 3.66 0.14; Mo(s) 6.91 1.19 0.00"}}, "notes": ["Whatever has over nine atoms other than H is in a wider cell than the rest. Each energy is taken against its own cell's clean slab."], "doubts": ["Some of these results are doubtful; see the notes after them."], "notes_on_the_results": {"doubts": ["Mo(CH2CHCH2)Cp(CO)2* has a ring that lies on the slab, and holds its Mo by only one carbon, so it's well on the way to splitting.", "Mo(CH2CHCH2)Cp(CO)* has a ring that lies on the slab, and holds its Mo by only one carbon, so it's well on the way to splitting."]}, "run_times": ["a search for a fragment's poses with the learned potential PET-MAD (122 atoms): 4,320 s on 16 vCPUs (Intel Xeon).", "a search for a step's saddles with the learned potential PET-MAD, 2 runs (123 atoms): 2,146 to 8,473 s each on 16 vCPUs (AMD EPYC, Intel Xeon).", "rev-vdW-DF2 search for a saddle and its ends in our DFT code, with the learned potential PET-MAD choosing the steps, 2 runs (123 atoms): 1,423 to 5,324 s each on 16 vCPUs (AMD EPYC).", "rev-vdW-DF2 relaxation of a slab in our DFT code (99 atoms): 82 s on 16 vCPUs (AMD EPYC).", "rev-vdW-DF2 single point on a slab in our DFT code, with a search for lower electronic states, 3 runs (99 to 123 atoms): 57 to 800 s each on 16 vCPUs (AMD EPYC).", "r²SCAN+rVV10 single point on a slab in our DFT code, with a search for lower electronic states, 2 runs (99 to 123 atoms): 197 to 270 s each on 16 vCPUs (AMD EPYC).", "optB88-vdW single point on a slab in our DFT code, with a search for lower electronic states, 2 runs (99 to 123 atoms): 90 to 152 s each on 16 vCPUs (AMD EPYC, Intel Xeon).", "RPBE single point on a slab in our DFT code, with a search for lower electronic states, 2 runs (99 to 123 atoms): 51 to 205 s each on 16 vCPUs (AMD EPYC, Intel Xeon).", "searches for saddles and their ends with a learned potential, and not DFT (123 atoms): 38 s on one shared H100.", "rev-vdW-DF2 force constants of an adsorbate by finite differences in our DFT code, 4 runs (123 atoms): 1,459 to 1,732 s each on 16 vCPUs (AMD EPYC, Intel Xeon)."]}